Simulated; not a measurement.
{"formula": "Rb3Er3PaS8", "space_group": "R-3m", "property": "effective masses", "method": {"name": "r²SCAN+rVV10 without spin–orbit coupling or phonons, as the bare bands' conductivity masses, averaged over each edge's carriers at 300 K", "program": "Our DFT code and BoltzTraP2 26.3.1", "known_error": "We have no test on magnets or on bands as narrow as its holes', whose masses depend strongly on the functional, and whose real carriers often hop as small polarons."}, "notes": ["A carrier's mass is the harmonic mean over directions.", "The distance to the next band is the least at one k-point, among the states within 0.1 eV of the edge.", "The masses are averaged over magnetic domains.", "Real 4f levels, which are left out, can lie within the gap, and then take the place of a band edge.", "The moments are held in their order, which a real crystal may have lost at 300 K. Another order, even of nearly the same energy, can halve or double a heavy mass.", "Values are capped at 50 mₑ. A heavier mass is only rough, and the interpolation's noise can make it far too light.", "In reality an actinide's 5f bands are much changed by spin–orbit coupling and by correlation, which are left out, so the figures for any edge that is made of them are only a rough guide.", "The remaining notes are on the crystal's structure and ground state.", "Few compounds of Pa have been made, so a missing competing phase is likelier than usual.", "Er is calculated as trivalent, with its 4f electrons held in the core, so their moment and levels are left out. Its PAW file is pslibrary's, regenerated with an added f projector that was set by agreement with VASP.", "A partly filled 5f shell has several states in r²SCAN, and a calculation can end in one that is up to 0.1 eV per atom above the lowest, with another gap and another ranking of the magnetic orders.", "r²SCAN puts the filled 5f levels of protactinium too high and the empty ones too low, so the real gap may be much wider than r²SCAN's.", "The ground state's values with spin–orbit coupling are our DFT code's without it, plus the changes that VASP finds in r²SCAN, since our DFT code can't add it with our PAW files that hold 4f electrons in the core.", "r²SCAN+rVV10 can choose the wrong magnetic order, or give one to a crystal that really has none."], "caution": "Some of these results are doubtful; see the notes after them.", "structure": {"cell": {"a": 7.981, "c": 23.112}, "sites": [["Rb", "9d", 0.5, 0, 0.5], ["Er", "9e", 0.5, 0, 0], ["Pa", "3a", 0, 0, 0], ["S", "6c", 0, 0, 0.2701], ["S", "18h", 0.1675, 0.8325, 0.0634]], "relaxed_in": "r²SCAN+rVV10", "starting_structure": "a calculated one from the Alexandria database"}, "values": {"electron_mass_mₑ": 0.77, "electron_masses_by_direction_mₑ": {"in the ab plane": 0.77, "along c": 0.79}, "electron_density_of_states_mass_mₑ": 0.72, "effective_density_of_conduction_states_at_300_K_per_cm3": 1.5e+19, "distance_to_the_next_conduction_band_of_its_spin_eV": 0.16, "hole_mass_mₑ": "over 50", "hole_masses_by_direction_mₑ": {"in the ab plane": "over 50", "along c": "over 50"}, "hole_density_of_states_mass_mₑ": 15, "effective_density_of_valence_states_at_300_K_per_cm3": 1.5e+21, "distance_to_the_next_valence_band_of_its_spin_eV": 2.23}, "ground_state": {"method": "r²SCAN+rVV10", "program": "our DFT code", "energy_above_hull_meV_per_atom": 11, "magnetic_order_without_4f_moments": "antiferromagnetic", "kind_of_order_is_decided_in_this_method": false}, "notes_on_the_results": {"notes": ["Holes: 170 mₑ in the ab plane and 240 along c, with a harmonic mean of 190. Their density-of-states mass, with all bands and valleys, is 15.4 mₑ. At the edge's own wavevector, the next band of its spin lies 2.23 eV lower. Among the states within 0.1 eV of the edge, that vertical distance is no smaller.", "The gap of these bands, 0.58 eV, is well under HSE06's, 1.87, so their edges may be other states than the real ones, or have other shapes.", "The magnetic cell is twice as large as the crystal's primitive cell. That folds the bands, so the next band can be the same one, brought from another wavevector.", "The remaining notes are on the crystal's structure and ground state.", "The ground state's moments on protactinium are the spins alone, without the orbital moments that spin–orbit coupling brings. The real moments on protactinium, and their order, may be quite different, or they may vanish.", "The magnetic order is undecided, since the lowest states are too close to rank with confidence. The spins lie 8.0 Å or more apart and hardly couple, so they would be paramagnetic at all but the lowest temperatures.", "The gap depends on the order: in r²SCAN+rVV10 and on the same k-points, another state, with a net moment of 1.0 μB per formula unit, has a gap that is 0.06 eV narrower.", "The ground state's band edges weren't searched for again with spin–orbit coupling, so its gap with that may be too wide."]}, "run_times": {"this_property": ["Our DFT code, r²SCAN+rVV10 single point with band energies, 7 runs (30 atoms, 64 k-points, spin-polarised): from 38 s (bands at 23 k-points) to 12 min (bands at 320 k-points) on 16 vCPUs, summing to 25 min.", "BoltzTraP2, band interpolation and Boltzmann transport (30 atoms, 14 bands, 257 irreducible k-points): 11 s on 4 vCPUs (Intel Xeon).", "Together these used 6.7 vCPU-hours."]}}